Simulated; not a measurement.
{"material": "amorphous SiO₂/largely crystalline HfO₂ with an oxide layer of 75% Sc and 25% Ta", "family": "dipole layers between amorphous silica and largely crystalline hafnia", "design": {"dopant": "Ta", "codopant": "Sc", "share": 75}, "added_cations_1e14_per_cm2": {"Sc": 5.44, "Ta": 1.81}, "method": "Learned potentials made this structure. NEP89 quenched the two films, and PET-MAD relaxed them, and then, with every mass set to 25 u, melted the middle of the stack at 5000 K, held it at 3200 K for 4.5 ps, cooled it to 1400 K in 9 ps and then to 100 K, and relaxed it. r²SCAN at 500 eV (PAW, Γ point, dipole correction) then relaxed it for up to 12 steps, towards 0.12 eV/Å. Atoms tagged 0 stayed where the potentials put them, and those tagged 2 moved as one body. The undoped stacks' and crystalline oxides' values were calculated beforehand in the DFT code, with the same PAW files. A threshold shift is the vacuum step of a blank, which is the same stack with a layer of HfO₂, less this stack's.", "check_against_measurements": "This method missed its check: for six elements, differences between mean shifts were 0.32 V off, where 0.25 was allowed and predicting no change gives 0.44. That supports a large change's direction, and not its size. The other quantities are unchecked. Measured with Sc alone, in other stacks: −0.05 V for a whole film of its oxide, with fixed charge taken out (Adachi et al., ECS Transactions 11(4), 157, 2007).", "limits": "There is no silicon channel, gate metal or fixed charge, and the layer was put at the interface by hand. The potentials have no explicit long-range electrostatics. PET-MAD's energies favour large dipoles more than r²SCAN's do, so it probably exaggerates differences between layers. The slab's free faces can set its gap. The melt's height is fixed by an assumed volume for each oxide, which the added thickness mostly repeats.", "note": "This is one small glass. Its step scatters from glass to glass by 0.6 to 1.2 V, depending on the layer, so only the mean of many is a prediction. A state's shares are as the DFT code divides it among the atoms, and another division would give other shares.", "zero_of_the_shifts": "The blank only adds HfO₂ to HfO₂, which should shift nothing, yet its vacuum step lies 0.26 ± 0.05 V from that of the stack with no layer, for an unknown cause. So the zero of these shifts is unsure by about that much, and those from the blank were mostly more negative than the measured ones. This layer's mean shift is negative from the blank and positive from the stack with no layer, so the calculation doesn't show which way it moves a threshold.", "threshold_shift_of_all_cells_V": {"mean": -0.131, "standard_error": 0.081, "cells": 126, "mean_from_the_stack_with_no_layer": 0.129}, "r2SCAN": {"vacuum_step_hafnia_less_silica_eV": -1.916, "slab_gap_eV": 4.166, "highest_filled_state_shares": {"O": 0.94, "Si": 0.0, "Hf": 0.06, "Sc": 0.0, "Ta": 0.0}, "lowest_empty_state_shares": {"O": 0.38, "Si": 0.0, "Hf": 0.31, "Sc": 0.11, "Ta": 0.2}, "threshold_shift_V": 0.29, "largest_force_left_eV_per_angstrom": 0.085, "dopants": {"Sc": {"effective_coordination_number": 4.65, "oxygen_bond_angstrom": 2.056, "share_of_its_oxygens_on_Si": 0.48, "share_of_its_oxygens_on_Hf": 0.44}, "Ta": {"effective_coordination_number": 4.75, "oxygen_bond_angstrom": 1.927, "share_of_its_oxygens_on_Si": 0.18, "share_of_its_oxygens_on_Hf": 0.55}}, "Si_O_Si_bridges": 40, "oxygens_on_one_Si": 15, "O_O_bonds": 0}, "structure_from_the_learned_potentials": {"cell_angstrom": [10.5, 10.5, 29.0], "elements": "O Si O O O O O O O O O O O Si Si Si O O Si Si O O O O Si Si O Si Si O Si O Si O O O O Si O Si Si O O O Si O O O O O Si O O O O O O O Si O Si O Si O O Si Si Si Si O O O O Hf O O O Hf O O O Hf O O Hf O O Hf Hf O O Hf O O O O Hf O O O O Hf Hf O Hf O Hf Hf O Hf O O O Hf O O Hf O O Hf O O O Hf Hf O Hf O O O O Hf Hf O O Hf O O O O O Hf O O Sc O Sc Sc O Sc O O O O O Sc O Ta O O O Sc O O Ta O", "tags": "1001100011101111001100100000111001101100011111010110100111100001110011001211212221112211222111111221212222212112122211212211211122122112211122211111111111111111111111", "positions_angstrom": [[7.504, 9.037, 11.976], [8.002, 7.991, 6.066], [7.133, 3.147, 7.437], [7.973, 6.511, 9.475], [1.128, 6.351, 10.448], [8.863, 3.274, 5.529], [6.727, 7.056, 5.679], [1.797, 2.548, 8.516], [9.309, 7.129, 12.301], [7.312, 3.293, 12.09], [5.489, 0.673, 15.272], [3.029, 1.208, 6.602], [10.348, 9.641, 12.215], [6.034, 9.748, 11.989], [0.38, 3.307, 12.054], [4.728, 0.804, 16.697], [7.755, 9.486, 5.404], [6.931, 1.698, 5.18], [4.918, 5.298, 11.647], [10.289, 0.674, 11.495], [6.109, 5.636, 7.812], [7.339, 0.576, 7.541], [3.614, 6.006, 11.016], [2.779, 5.827, 8.418], [5.842, 5.8, 6.225], [6.678, 1.872, 8.307], [9.803, 2.257, 7.985], [6.895, 0.259, 5.982], [4.469, 8.826, 9.456], [3.396, 4.536, 14.387], [3.243, 3.531, 13.094], [10.271, 7.116, 8.197], [10.006, 3.238, 6.666], [0.447, 1.746, 12.517], [6.404, 0.855, 12.314], [5.298, 10.439, 5.984], [5.996, 5.249, 10.441], [7.343, 1.872, 11.408], [10.113, 4.796, 7.112], [2.876, 5.554, 6.818], [8.895, 7.682, 8.856], [6.964, 1.976, 9.857], [8.736, 1.031, 11.422], [5.218, 9.733, 10.591], [8.996, 8.526, 11.664], [2.525, 10.058, 12.124], [8.03, 8.326, 7.651], [3.035, 8.144, 9.759], [1.516, 6.285, 6.233], [3.237, 2.051, 13.65], [1.525, 9.172, 12.968], [4.183, 9.732, 8.15], [5.145, 9.352, 13.231], [0.881, 2.665, 6.017], [4.234, 6.1, 6.094], [9.24, 8.703, 10.065], [1.94, 9.744, 14.472], [0.401, 0.78, 10.0], [2.602, 6.571, 9.875], [3.01, 3.944, 6.625], [10.464, 6.344, 6.773], [6.355, 4.455, 5.41], [4.367, 0.51, 7.188], [1.822, 4.004, 12.363], [0.093, 3.286, 10.434], [6.387, 6.26, 9.257], [2.219, 2.569, 6.936], [7.271, 3.165, 5.824], [0.383, 2.224, 9.225], [5.547, 7.636, 9.257], [9.401, 7.14, 5.767], [5.075, 1.674, 8.09], [8.734, 8.638, 17.999], [9.155, 10.09, 23.392], [0.514, 8.541, 16.273], [0.34, 8.413, 20.233], [5.655, 8.627, 21.998], [9.328, 4.229, 19.655], [2.155, 0.85, 21.812], [2.156, 3.375, 22.0], [7.405, 0.884, 23.768], [9.708, 2.758, 15.911], [3.935, 2.75, 20.203], [9.406, 2.947, 18.05], [7.404, 7.508, 22.288], [3.903, 6.135, 23.759], [1.527, 10.346, 18.529], [0.678, 1.555, 18.436], [2.155, 10.092, 23.393], [3.906, 8.942, 23.819], [9.153, 0.844, 21.809], [5.499, 9.508, 19.819], [7.488, 7.933, 20.196], [6.318, 3.216, 17.934], [1.915, 3.231, 18.13], [7.43, 2.939, 20.148], [7.521, 1.502, 18.483], [3.905, 0.884, 23.763], [2.155, 8.625, 22.001], [5.674, 0.561, 18.019], [5.656, 6.101, 21.807], [2.124, 4.07, 19.948], [3.905, 2.26, 22.292], [9.155, 3.37, 22.003], [5.655, 4.844, 23.389], [7.402, 3.694, 23.818], [3.903, 7.511, 22.29], [9.551, 9.853, 16.572], [7.404, 8.942, 23.815], [4.241, 6.665, 18.364], [7.272, 0.027, 19.886], [0.406, 3.691, 23.818], [3.772, 10.282, 19.969], [5.656, 10.093, 23.392], [9.156, 8.621, 22.0], [0.402, 6.132, 23.768], [9.026, 9.328, 19.912], [3.944, 7.738, 20.198], [9.158, 6.094, 21.807], [2.264, 9.001, 19.752], [2.149, 6.099, 21.809], [3.906, 3.694, 23.818], [0.506, 5.184, 19.734], [2.8, 3.702, 16.249], [0.404, 7.505, 22.293], [3.95, 2.206, 16.686], [5.502, 3.913, 19.791], [8.39, 5.398, 18.361], [0.406, 8.941, 23.82], [7.404, 6.135, 23.76], [2.576, 7.885, 18.009], [2.154, 4.843, 23.391], [7.404, 2.257, 22.294], [3.737, 5.164, 19.623], [0.435, 2.586, 20.211], [0.405, 2.256, 22.292], [5.655, 3.376, 21.998], [0.935, 3.584, 15.548], [8.065, 1.163, 16.567], [9.427, 0.481, 18.757], [5.658, 0.85, 21.811], [9.155, 4.842, 23.392], [0.403, 0.882, 23.764], [3.838, 5.311, 16.862], [7.349, 7.212, 18.287], [5.563, 8.251, 18.25], [7.906, 4.132, 13.699], [4.821, 5.98, 14.88], [8.565, 2.328, 14.289], [3.706, 0.157, 13.739], [0.249, 1.068, 16.472], [8.554, 9.681, 14.935], [8.597, 4.494, 15.826], [3.462, 7.498, 15.387], [6.178, 4.253, 15.131], [7.373, 0.684, 14.648], [4.433, 3.784, 12.035], [2.389, 8.716, 16.212], [1.452, 7.606, 13.075], [5.472, 5.998, 12.996], [6.476, 6.491, 16.394], [0.515, 6.129, 12.245], [5.993, 5.598, 18.729], [9.871, 4.347, 12.776], [6.967, 4.712, 16.787], [3.562, 10.159, 16.555]]}, "structure_after_r2SCAN": {"cell_angstrom": [10.5, 10.5, 29.0], "elements": "O Si O O O O O O O O O O O Si Si Si O O Si Si O O O O Si Si O Si Si O Si O Si O O O O Si O Si Si O O O Si O O O O O Si O O O O O O O Si O Si O Si O O Si Si Si Si O O O O Hf O O O Hf O O O Hf O O Hf O O Hf Hf O O Hf O O O O Hf O O O O Hf Hf O Hf O Hf Hf O Hf O O O Hf O O Hf O O Hf O O O Hf Hf O Hf O O O O Hf Hf O O Hf O O O O O Hf O O Sc O Sc Sc O Sc O O O O O Sc O Ta O O O Sc O O Ta O", "tags": "1001100011101111001100100000111001101100011111010110100111100001110011001211212221112211222111111221212222212112122211212211211122122112211122211111111111111111111111", "positions_angstrom": [[7.427, 9.047, 11.926], [8.002, 7.991, 6.066], [7.133, 3.147, 7.437], [7.962, 6.52, 9.488], [1.095, 6.349, 10.436], [8.863, 3.274, 5.529], [6.727, 7.056, 5.679], [1.797, 2.548, 8.516], [9.242, 7.162, 12.316], [7.191, 3.313, 12.046], [5.33, 0.746, 15.195], [3.029, 1.208, 6.602], [10.282, 9.669, 12.202], [5.958, 9.75, 11.977], [0.269, 3.34, 12.027], [4.576, 0.795, 16.628], [7.755, 9.486, 5.404], [6.931, 1.698, 5.18], [4.877, 5.258, 11.608], [10.225, 0.708, 11.496], [6.109, 5.636, 7.812], [7.339, 0.576, 7.541], [3.582, 6.034, 11.036], [2.779, 5.827, 8.418], [5.842, 5.8, 6.225], [6.678, 1.872, 8.307], [9.803, 2.257, 7.985], [6.895, 0.259, 5.982], [4.436, 8.819, 9.447], [3.276, 4.592, 14.296], [3.127, 3.56, 13.032], [10.271, 7.116, 8.197], [10.006, 3.238, 6.666], [0.353, 1.791, 12.523], [6.324, 0.862, 12.3], [5.298, 10.439, 5.984], [5.941, 5.232, 10.396], [7.277, 1.876, 11.406], [10.113, 4.796, 7.112], [2.876, 5.554, 6.818], [8.895, 7.682, 8.856], [6.95, 1.962, 9.852], [8.667, 1.038, 11.452], [5.137, 9.742, 10.591], [8.93, 8.545, 11.654], [2.436, 10.122, 12.072], [8.03, 8.326, 7.651], [3.0, 8.14, 9.735], [1.516, 6.285, 6.233], [3.076, 2.11, 13.682], [1.437, 9.215, 12.899], [4.183, 9.732, 8.15], [5.07, 9.368, 13.226], [0.881, 2.665, 6.017], [4.234, 6.1, 6.094], [9.225, 8.712, 10.063], [1.839, 9.785, 14.405], [0.358, 0.796, 10.011], [2.574, 6.568, 9.872], [3.01, 3.944, 6.625], [10.464, 6.344, 6.773], [6.355, 4.455, 5.41], [4.367, 0.51, 7.188], [1.711, 4.046, 12.314], [0.028, 3.3, 10.405], [6.376, 6.269, 9.251], [2.219, 2.569, 6.936], [7.271, 3.165, 5.824], [0.373, 2.231, 9.218], [5.539, 7.646, 9.266], [9.401, 7.14, 5.767], [5.075, 1.674, 8.09], [8.562, 8.612, 17.878], [8.986, 10.056, 23.28], [0.368, 8.543, 16.164], [0.183, 8.396, 20.122], [5.485, 8.592, 21.886], [9.157, 4.189, 19.548], [1.985, 0.815, 21.7], [1.986, 3.34, 21.888], [7.236, 0.849, 23.656], [9.562, 2.77, 15.807], [3.763, 2.715, 20.094], [9.241, 2.915, 17.948], [7.234, 7.474, 22.176], [3.734, 6.1, 23.647], [1.42, 10.343, 18.417], [0.535, 1.532, 18.309], [1.986, 10.057, 23.281], [3.737, 8.908, 23.707], [8.984, 0.81, 21.697], [5.36, 9.47, 19.728], [7.318, 7.897, 20.088], [6.162, 3.173, 17.841], [1.732, 3.237, 18.001], [7.268, 2.904, 20.05], [7.382, 1.461, 18.387], [3.736, 0.85, 23.651], [1.986, 8.59, 21.889], [5.537, 0.536, 17.933], [5.486, 6.066, 21.695], [1.95, 4.035, 19.83], [3.735, 2.225, 22.18], [8.985, 3.335, 21.891], [5.486, 4.809, 23.276], [7.232, 3.66, 23.706], [3.734, 7.476, 22.178], [9.39, 9.839, 16.451], [7.234, 8.908, 23.703], [4.076, 6.633, 18.262], [7.134, -0.007, 19.798], [0.237, 3.657, 23.706], [3.634, 10.236, 19.894], [5.486, 10.058, 23.28], [8.987, 8.587, 21.888], [0.233, 6.098, 23.656], [8.868, 9.29, 19.793], [3.778, 7.694, 20.094], [8.989, 6.059, 21.695], [2.114, 8.976, 19.642], [1.98, 6.064, 21.697], [3.736, 3.659, 23.706], [0.328, 5.143, 19.646], [2.647, 3.672, 16.12], [0.235, 7.47, 22.181], [3.753, 2.172, 16.662], [5.326, 3.87, 19.678], [8.225, 5.369, 18.271], [0.236, 8.906, 23.708], [7.235, 6.101, 23.648], [2.422, 7.86, 17.91], [1.985, 4.808, 23.279], [7.234, 2.222, 22.182], [3.566, 5.127, 19.517], [0.282, 2.545, 20.098], [0.236, 2.222, 22.18], [5.485, 3.342, 21.886], [0.776, 3.599, 15.429], [7.913, 1.118, 16.482], [9.298, 0.44, 18.657], [5.488, 0.816, 21.699], [8.986, 4.807, 23.28], [0.233, 0.847, 23.652], [3.684, 5.265, 16.771], [7.185, 7.185, 18.177], [5.406, 8.214, 18.158], [7.753, 4.193, 13.632], [4.711, 5.986, 14.813], [8.397, 2.356, 14.219], [3.611, 0.209, 13.684], [0.08, 1.06, 16.36], [8.435, 9.7, 14.793], [8.439, 4.503, 15.754], [3.305, 7.465, 15.302], [6.015, 4.196, 15.08], [7.222, 0.704, 14.566], [4.322, 3.757, 11.968], [2.245, 8.7, 16.11], [1.403, 7.649, 12.999], [5.493, 5.899, 12.963], [6.292, 6.461, 16.302], [0.446, 6.152, 12.225], [5.826, 5.553, 18.618], [9.747, 4.37, 12.736], [6.798, 4.678, 16.719], [3.472, 10.099, 16.466]]}, "run_times": ["melt and quench of 2 cells with the learned potential PET-MAD, 64 runs (166 atoms): 2,144 to 5,477 s each on 4 vCPUs (AMD EPYC, Intel Xeon).", "r²SCAN relaxation, 127 runs (166 atoms): 121 to 1,001 s each on 16 vCPUs (AMD EPYC, Intel Xeon).", "HSE06 single point, 4 runs (166 atoms): 422 to 528 s each on 16 vCPUs (AMD EPYC)."]}